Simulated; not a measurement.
{"formula": "LiAcNpO5", "space_group": "C2/c", "property": "electric field gradients and quadrupole couplings", "method": {"name": "r²SCAN+U (U = 1 eV on Np)", "program": "dft", "known_error": "In our tests on 74 crystals, none a known magnet or with a U, 83 quadrupole couplings lay typically 10% from the measured ones, but small ones can be far off, and in four salts with nearly degenerate d orbitals Fe's Mössbauer splittings were mostly 1.6 to 3 times too large."}, "notes": ["The gradients are for atoms at rest. Vzz is the tensor's principal value of largest size. A coupling is the size of eQVzz/h, for the isotope's tabulated quadrupole moment Q (Stone, IAEA, INDC(NDS)-0833, 2021). A site's number counts its element's sites in the structure's order.", "Spin–orbit coupling is left out, which can move the gradients at and beside Np. In our tests it moved some heavy elements' by next to nothing, and Bi's in Bi₂Se₃ by over half.", "We haven't compared a gradient at Ac with measurement, so the known error doesn't cover it.", "The gradients are those of the magnetic state, whose order, uneven filling of the orbitals or slight distortion can give a site a gradient or an asymmetry that the structure's symmetry forbids. Where it makes a site's atoms differ, the largest is given. An NQR line leaves out the hyperfine field of that order, which would split it.", "The remaining notes are on the crystal's structure and ground state.", "The ground state's moments on neptunium are the spins alone, without the orbital moments that spin–orbit coupling brings. The real moments on neptunium, and their order, may be quite different, or they may vanish.", "With spin–orbit coupling a gap in r²SCAN+U is usually too narrow, so it needn't be nearer the real one than the gap without.", "r²SCAN+U can choose the wrong magnetic order, or give one to a crystal that really has none."], "caution": "Some of these results are doubtful; see the notes after them.", "structure": {"cell": {"a": 6.895, "b": 9.678, "c": 7.879, "beta": 112.2}, "sites": [["Li", "4e", 0, 0.3122, 0.25], ["Ac", "4e", 0, 0.6656, 0.25], ["Np", "4a", 0, 0, 0], ["O", "4e", 0, 0.9194, 0.25], ["O", "8f", 0.0993, 0.1963, 0.0928], ["O", "8f", 0.1968, 0.4519, 0.4197]], "relaxed_in": "r²SCAN+U (U = 1 eV on Np)", "starting_structure": "a calculated one from the Alexandria database"}, "values": {"sites": {"Li": {"Vzz_1e21_V_per_m2": 0.121, "asymmetry": 0.62, "Vzz_axis": "at 74° to its shortest bond (to O)", "isotope": "7Li", "quadrupole_coupling_size_MHz": 0.117, "highest_NQR_line_MHz": 0.062}, "Ac": {"Vzz_1e21_V_per_m2": 67.8, "asymmetry": 0.12}, "Np": {"Vzz_1e21_V_per_m2": null}, "O1": {"Vzz_1e21_V_per_m2": -2.7, "asymmetry": 0.99, "isotope": "17O", "quadrupole_coupling_size_MHz": 1.67, "highest_NQR_line_MHz": 0.443}, "O2": {"Vzz_1e21_V_per_m2": -2.64, "asymmetry": 0.56, "isotope": "17O", "quadrupole_coupling_size_MHz": 1.63, "highest_NQR_line_MHz": 0.464}, "O3": {"Vzz_1e21_V_per_m2": 2.74, "asymmetry": 0.45, "isotope": "17O", "quadrupole_coupling_size_MHz": 1.7, "highest_NQR_line_MHz": 0.491}}}, "ground_state": {"method": "r²SCAN+U", "program": "dft", "energy_above_hull_meV_per_atom": 0, "magnetic_order": "antiferromagnetic"}, "notes_on_the_results": {"notes": ["In 10²¹ V/m², Vzz comes out as −41.5 (asymmetry 0.63) at Np. That isn't given as a value, since the f shell may be partly filled, and this calculation can't be relied on for which of its orbitals are filled.", "Where the asymmetry is near 1, Vzz's sign and axis say little.", "The remaining notes are on the crystal's structure and ground state.", "The electrons with a U may settle in several states, and this is the lowest that a search found in this cell."]}, "run_times": {"this_property": ["r²SCAN+U single point with electric field gradients (16 atoms, 160 k-points, spin-polarised): 74 s on 16 vCPUs (Intel Xeon)."]}}